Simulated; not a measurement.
{"formula": "W2MoTe2S4", "space_group": "P3m1", "property": "dielectric response", "method": {"name": "r²SCAN perturbation theory for the field, and r²SCAN+rVV10 finite displacements for the vibrations, at 0 K", "program": "dft", "known_error": "In our tests against measurements, in r²SCAN, electronic permittivities were typically 5% off (81 crystals)."}, "notes": ["The values leave out spin–orbit coupling."], "caution": "The crystal's structure or ground state is in some doubt; see the notes after the results.", "structure": {"cell": {"a": 3.275, "c": 20.295}, "sites": [["W", "1a", 0, 0, 0], ["W", "1b", "1/3", "2/3", 0.3038], ["Mo", "1a", 0, 0, 0.637], ["Te", "1b", "1/3", "2/3", 0.5432], ["Te", "1b", "1/3", "2/3", 0.7307], ["S", "1a", 0, 0, 0.2285], ["S", "1a", 0, 0, 0.3791], ["S", "1b", "1/3", "2/3", 0.0753], ["S", "1b", "1/3", "2/3", 0.9247]], "relaxed_in": "r²SCAN+rVV10", "starting_structure": "a calculated one from the Alexandria database"}, "values": {"static_permittivity": null, "electronic_permittivity": null, "ionic_permittivity": null, "refractive_index": null, "principal_refractive_indices": null, "birefringence": null, "reflectance_below_the_gap": null, "electronic_polarisability_Å3_per_formula_unit": null, "static_permittivity_tensor": null, "electronic_permittivity_tensor": null, "born_charges_e": null, "infrared_active_frequencies_cm-1": null, "permittivity_that_each_adds": null, "other_optical_frequencies_cm-1": null, "highest_polar_longitudinal_frequency_cm-1": null}, "ground_state": {"method": "r²SCAN+rVV10", "program": "dft", "energy_above_hull_meV_per_atom": 88, "magnetic_order": "none"}, "notes_on_the_results": {"notes": ["No permittivity is given. On the response's finer k-mesh the gap closes in r²SCAN.", "Its numbers would have been too unsure to count in any case. In r²SCAN+rVV10 the gap is only 0.06 eV, under our limit of 0.1 eV, below which the response to a field may not be converged.", "The remaining notes are on the crystal's structure and ground state.", "In r²SCAN+rVV10, a gap as narrow as this crystal's is often half the real one, or less.", "Spin–orbit coupling takes the ground state's density of states at the Fermi level from 0.00 to 0.04 per eV per atom."]}, "run_times": {"this_property": ["r²SCAN+rVV10 finite-difference Γ-point phonons with their ground state (9 atoms, 242 k-points): 5.0 min on 16 vCPUs (Intel Xeon).", "r²SCAN DFPT permittivity and Born charges with their ground state (9 atoms, 242 k-points, 288-point k-mesh for the field's response in a reduced basis, 1,936-point k-mesh for the sum of the electric susceptibility): 4.7 min on 16 vCPUs (Intel Xeon).", "Together these used 2.6 vCPU-hours."]}}